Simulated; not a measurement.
{"formula": "NaLiS", "space_group": "P4/nmm", "property": "Seebeck coefficient against doping and temperature", "of": {"carriers": "holes"}, "method": {"name": "Boltzmann equation at a constant relaxation time, on HSE06's bands with spin–orbit coupling, as our own script fitted them to its levels and r²SCAN's", "program": "The DFT code and BoltzTraP2 26.3.1", "known_error": "In our only tests with gaps over 1 eV in r²SCAN, on three oxides and TiCoSb, whose gaps reach 2.2 eV, it fell short of all 14 measured coefficients, typically by a third."}, "notes": ["BoltzTraP2 interpolated the bands from 247 k-points that symmetry leaves distinct, and misses further points near the edges by about 1 meV.", "Each mass is that of one parabolic band with as many holes and the same conductivity or Seebeck coefficient.", "The values without an axis are for grains of all orientations side by side.", "While one sign of carrier conducts, the coefficient depends on how the relaxation time changes with energy, and not on its length. The second set of values has scattering in proportion to the density of states, which in doped crystals missed measurements by more, nearly always falling short, and sometimes had the wrong sign.", "Doping only moves the Fermi level in the static crystal's bands, which is crude at 10²¹ per cm³. Phonon drag and polarons are left out, and whether the crystal can be so doped or so heated isn't calculated.", "The remaining notes are on the crystal's structure and ground state.", "The gap in r²SCAN is typically 20 to 30% too narrow, by our tests."], "caution": "Some of these results are doubtful; see the notes after them.", "values": {"net_doping_per_cm3": [1e+18, 1e+19, 1e+20, 1e+21], "seebeck_coefficient_microvolt_per_K": {"300 K": [657, 460, 269, 108], "600 K": [754, 556, 359, 172], "900 K": [802, 603, 405, 212]}, "seebeck_coefficient_with_scattering_by_density_of_states_microvolt_per_K": {"300 K": [543, 349, 180, 62], "600 K": [678, 480, 288, 123], "900 K": [742, 544, 348, 166]}, "seebeck_coefficient_by_axis_microvolt_per_K": {"a": {"300 K": [661, 463, 273, 112], "600 K": [757, 559, 362, 175], "900 K": [803, 605, 407, 213]}, "c": {"300 K": [630, 432, 240, 67], "600 K": [712, 514, 317, 134], "900 K": [778, 580, 383, 201]}}, "conductivity_over_relaxation_time_1e18_per_ohm_m_s": {"300 K": [0.023, 0.23, 2.3, 22], "600 K": [0.021, 0.21, 2.1, 19], "900 K": [0.018, 0.18, 1.8, 17]}, "conductivity_over_relaxation_time_by_axis_1e18_per_ohm_m_s": {"a": {"300 K": [0.03, 0.3, 3.0, 30], "600 K": [0.028, 0.28, 2.8, 27], "900 K": [0.026, 0.26, 2.6, 24]}, "c": {"300 K": [0.0078, 0.077, 0.74, 5.3], "600 K": [0.0052, 0.052, 0.5, 4.0], "900 K": [0.0039, 0.039, 0.39, 3.4]}}, "fermi_level_below_the_valence_band_top_eV": {"300 K": [-0.12, -0.06, 0.01, 0.11], "600 K": [-0.31, -0.19, -0.07, 0.08], "900 K": [-0.52, -0.34, -0.16, 0.03]}, "conductivity_mass_in_electron_masses": {"300 K": [1.2, 1.2, 1.2, 1.3], "600 K": [1.4, 1.4, 1.4, 1.5], "900 K": [1.5, 1.5, 1.5, 1.6]}, "seebeck_mass_in_electron_masses": {"300 K": [3.6, 3.6, 3.7, 3.9], "600 K": [3.8, 3.8, 3.8, 3.7], "900 K": [3.6, 3.6, 3.6, 3.6]}, "highest_power_factor_over_relaxation_time_1e10_W_per_m_K2_s": {"300 K": 26, "600 K": 57, "900 K": 79}, "doping_at_that_power_factor_per_cm3": {"300 K": 7e+20, "600 K": 1e+21, "900 K": 1e+21}, "seebeck_coefficient_at_that_power_factor_microvolt_per_K": {"300 K": 131, "600 K": 172, "900 K": 212}, "gap_of_these_bands_eV": 4.18}, "structure": {"origin_choice": 2, "cell": {"a": 4.011, "c": 6.495}, "sites": [["Na", "2c", 0.25, 0.25, 0.3509], ["Li", "2a", 0.75, 0.25, 0], ["S", "2c", 0.25, 0.25, 0.783]], "relaxed_in": "r²SCAN", "starting_structure": "a calculated one from the Materials Project"}, "ground_state": {"method": "r²SCAN", "program": "dft", "energy_above_hull_meV_per_atom": 0, "magnetic_order": "none"}, "notes_on_the_results": {"notes": ["The bands are r²SCAN's, corrected by a fit to HSE06's own levels at 60 k-points. Near the edges the fit misses a point that is left out of it by about 1 meV, on average.", "The bands have a gap of 4.18 eV, against a gap of 3.85 eV in r²SCAN with spin–orbit coupling.", "Within 0.3 eV of their top, the valence bands have maxima at Γ (one valley) and at Γ (one valley, 0.05 eV lower).", "The highest power factor is sought among the dopings of 10¹⁷ to 10²¹ per cm³ that give the coefficient the carriers' own sign, and leave the Fermi level within 0.5 eV of the gap. At 600 and 900 K it is still rising at one of those limits."]}, "run_times": {"this_property": ["r²SCAN+SOC single point with band energies, 3 runs (6 atoms, 96 k-points): from 5 s (bands at 50 k-points) to 7 s (bands at 109 k-points) on 16 vCPUs (AMD EPYC), summing to 19 s.", "r²SCAN+SOC single point with band energies (6 atoms, 96 k-points, bands at 12 k-points): 9 s on 4 vCPUs (Intel Xeon).", "Gaussian-process model of a hybrid's correction to the bands, 3 runs: 2 s each on 4 vCPUs (AMD EPYC), summing to 6 s.", "HSE06+SOC single point with band energies, 2 runs (6 atoms, 75 k-points, light settings): 24 s (bands at 20 k-points) and 27 s (bands at 28 k-points) on 16 vCPUs (AMD EPYC).", "BoltzTraP2, band interpolation and Boltzmann transport (6 atoms, 7 bands, 247 irreducible k-points): 7 s on 4 vCPUs (AMD EPYC).", "BoltzTraP2, band interpolation and search for valleys (6 atoms, 7 bands, 247 irreducible k-points): 3 s on 4 vCPUs (AMD EPYC).", "Together these used 20 vCPU-minutes."]}}